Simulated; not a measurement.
{"material": "amorphous Ta₅₉Al₁₈Zr₁₈Ba₅ oxide", "nominal_atomic_percent": {"Al": 5.71, "Ba": 1.58, "O": 68.3, "Ta": 18.7, "Zr": 5.71}, "how_its_cells_were_made": "The learned potential PET-MAD-S 1.6 cooled 6 melts of about 98 atoms (starting temperature 4200 to 4400 K) at 92 to 97 K/ps, with its pressure corrected to DFT's, to 45% of their starting temperature, and then to 300 K in a few ps. VASP, in r²SCAN+rVV10 without spin, then relaxed each glass's atoms and volume at 0 K. Springs kept the hot anions from pairing. So fast a quench leaves more disorder than a real glass has, and the composition may really crystallise or unmix.", "cell": "Number 4 of 6. One cell's values scatter about the glass's.", "atoms_in_the_cell": {"Al": 5, "Ba": 1, "O": 68, "Ta": 19, "Zr": 6}, "structure": {"method": "A learned potential's quench, last relaxed in r²SCAN+rVV10 by our DFT code.", "cubic_cell_side_angstrom": 11.026, "positions_angstrom": {"Al": [[4.14, 1.02, 10.39], [9.13, 0.58, 6.96], [9.22, 3.73, 7.88], [3.33, 5.93, 5.27], [10.35, 3.88, 1.85]], "Ba": [[3.29, 9.82, 5.88]], "O": [[1.56, 9.46, 8.28], [6.85, 5.52, 4.39], [0.61, 3.79, 0.62], [8.23, 10.6, 10.59], [3.1, 10.77, 3.33], [7.6, 8.25, 0.29], [9.95, 2.21, 2.12], [4.98, 0.76, 6.75], [6.02, 8.39, 3.85], [4.21, 6.15, 3.73], [5.61, 1.08, 9.51], [7.5, 3.29, 7.89], [2.19, 4.95, 8.83], [10.17, 8.01, 1.71], [0.76, 3.87, 6.39], [9.24, 7.22, 9.89], [8.44, 2.83, 4.4], [9.33, 4.73, 6.34], [10.62, 0.76, 10.95], [4.99, 6.32, 9.35], [2.92, 3.8, 2.49], [5.7, 4.76, 2.06], [10.87, 4.41, 3.44], [8.59, 8.93, 4.09], [1.09, 1.85, 8.56], [9.77, 2.2, 7.25], [4.04, 7.18, 6.21], [5.7, 3.69, 10.49], [3.38, 4.78, 0.23], [1.76, 1.36, 1.49], [7.89, 6.88, 2.34], [1.86, 7.51, 10.24], [10.9, 1.53, 5.01], [0.19, 7.02, 7.76], [10.94, 6.22, 0.36], [3.2, 2.52, 10.3], [2.48, 1.52, 6.14], [0.36, 9.05, 5.66], [8.5, 0.19, 5.31], [4.08, 8.74, 8.2], [7.15, 5.8, 11.01], [4.37, 0.75, 1.08], [6.54, 5.75, 7.0], [10.74, 10.99, 7.43], [8.91, 4.72, 1.26], [8.08, 2.45, 0.08], [4.54, 8.8, 10.8], [1.61, 6.03, 5.05], [2.9, 10.93, 9.79], [1.56, 9.63, 0.55], [8.95, 8.91, 7.6], [6.35, 2.35, 2.06], [6.4, 9.07, 6.33], [6.11, 2.71, 5.87], [10.13, 4.48, 9.11], [10.98, 10.73, 3.18], [10.1, 6.8, 4.62], [10.41, 9.48, 9.51], [7.68, 0.46, 7.88], [8.42, 0.3, 2.44], [6.69, 8.3, 9.02], [4.56, 3.06, 7.89], [2.22, 6.52, 1.81], [3.67, 4.29, 5.74], [4.2, 2.16, 4.02], [1.35, 8.64, 2.82], [6.02, 11.0, 3.84], [5.1, 6.99, 1.4]], "Ta": [[5.93, 7.42, 10.66], [2.26, 3.06, 0.86], [3.78, 5.44, 1.98], [9.39, 1.41, 3.85], [10.88, 8.85, 7.46], [5.11, 1.18, 2.74], [0.71, 2.07, 6.7], [10.95, 5.22, 5.1], [8.94, 6.65, 0.72], [1.61, 10.63, 2.3], [8.92, 0.91, 0.71], [4.15, 2.53, 5.93], [6.25, 1.67, 7.88], [6.23, 6.69, 3.13], [8.51, 8.99, 9.55], [3.05, 8.99, 9.65], [1.03, 7.74, 1.05], [7.11, 9.75, 4.79], [6.91, 3.89, 0.77]], "Zr": [[0.73, 0.13, 9.42], [5.63, 7.4, 7.37], [10.52, 8.6, 3.85], [4.02, 4.4, 9.28], [0.49, 5.8, 9.34], [7.34, 4.3, 5.85]]}}, "density": {"method": "The volume that VASP's r²SCAN+rVV10 gave after the learned potential's quench.", "known_error": "It was 4% from the measured density (root mean square) in 45 oxide glasses and dense films.", "g_per_cm3": 6.62}, "thermal_conductivity": {"method": "Calculated by the harmonic theory of Allen and Feldman, in r²SCAN+rVV10 without spin, by our plane-wave PAW DFT code. That relaxed the cell's atoms again at its volume, to 0.003 eV/Å, and found its force constants by perturbation theory, at 500 eV and Γ. They were interpolated to 4×4×4 wavevectors, with the long-ranged forces of the Born charges. A mode's diffusivity sums its couplings to the others by the heat flux, and we gave that sum's delta function a Gaussian's standard deviation of 1.1 meV, which is four spacings of the lower half of the modes. The modes have Bose–Einstein statistics, and the structure is frozen at every temperature. Anharmonicity, the long free paths of sound waves, any electrons' heat and a film's interfaces are left out.", "known_error": "It usually reads low, and it failed its check on films. For about 55 bulk oxide glasses at room temperature, it gave a median 0.8 of the measured value, and 0.65 to 1.1 for eight in ten. About a quarter of those were measured as diffusivities, which we multiplied by our own heat capacities. For 19 oxide and nitride films the median was 0.8 too, but that range was 0.5 to 1.6, and it predicted the changes between one laboratory's films no better than assuming none. In–Zn and In–Ga–Zn oxides read 0.45 to 0.75, and no oxide of Hf or Zr could be checked. Other temperatures are nearly unchecked, and the cold values can be much lower still, as Si₃N₄'s was at 100 K.", "at_300_k_w_per_m_k": 0.709, "along_x_y_and_z_at_300_k_w_per_m_k": [0.762, 0.702, 0.662], "by_temperature_w_per_m_k": {"100 K": 0.355, "150 K": 0.485, "200 K": 0.582, "250 K": 0.654, "300 K": 0.709, "400 K": 0.782, "500 K": 0.825, "600 K": 0.852}}, "dielectric_response": {"method": "Perturbation theory in r²SCAN+rVV10 by our DFT code, on a shifted 2×2×2 mesh, with the ions' part from the harmonic modes at Γ. One soft mode can dominate that part in a cell.", "known_error": "These weren't themselves checked against measurements. In 356 oxide cells both constants were a median 2% above those of a method in VASP, whose static constant erred by about 25% against measured oxides. That one was 1.6 to 1.8 times too high for five of nine films with much La or Zr, and only 0.4 to 0.6 of the four highest measured constants, those of Nb₂O₅, SrTa₂O₆, LaLuO₃ and a bismuth borate.", "electronic_dielectric_constant": 4.04, "static_dielectric_constant": 16.0, "mean_born_charges_e": {"Al": 3.2, "Ba": 2.99, "O": -2.37, "Ta": 5.79, "Zr": 5.42}}, "run_times": ["r²SCAN+rVV10 relaxation, perturbation theory with a field and Allen–Feldman sums in our DFT code (99 atoms): 530 s on 16 vCPUs (AMD EPYC)."]}